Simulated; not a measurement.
{"formula": "Ba2MgSi2O7", "space_group": "P-42_1m", "property": "core-level shift in X-ray photoemission", "of": {"line": "Si 2p", "reference": "silicon, in space group 227"}, "method": {"name": "r²SCAN without spin–orbit coupling, with a core electron taken out of one atom in a supercell of 48 atoms, and the valence electrons relaxed (ΔSCF). Our own script subtracts the reference crystal's result", "program": "VASP 6.6.1, with our DFT code and pydefect 0.10.1 for a charged supercell's images", "known_error": "In our tests on 16 lines of oxides with a gap, 11 shifts were 0.4 to 1.5 eV above the measured ones, by 1.1 on average, and the others, which were Ti's and those of the narrow-gap Bi₂O₂Se, were up to 0.8 below them."}, "notes": ["The hole leaves the supercell charged. The screening part includes a correction of +0.82 eV for its periodic images, with the electrons' permittivity of 2.8 to 2.9 that our DFT code gives in r²SCAN.", "Where Si is bonded to oxygen or fluorine, as here, its line is less sure than usual. In our tests on oxides, a second code's shifts differed from VASP's by 0.3 to 0.5 eV.", "Counted from the valence band's top, as the known error's measurements of such crystals are too, a shift tells as much of that top as of the atom's charge. Counted from the Fermi level, as most spectra are, the line would lie higher by up to that top's real distance from the conduction band. The top is r²SCAN's, whose error differs between kinds of state, so a small shift between two crystals with unlike tops may be the functional's.", "The reference is counted from its valence band's top, so the shift is higher than it would be from its Fermi level, by up to its gap. The reference's hole is corrected for its periodic images, and that is subtracted with it.", "A positive shift is a higher binding energy than the reference's. The initial-state part is from the level's depth in the ground state, and the screening part is positive where the hole is screened less well than in the reference. Satellites, vibrations and surfaces are left out.", "The level's depth is from the crystal's own cell, and the screening part from two runs of the supercell with the same settings, with the hole and without. There the hole's atom is a species of its own, and the others may have softer PAW files.", "The reference was calculated at its measured structure.", "The remaining notes are on the crystal's structure and ground state.", "The gap in r²SCAN is typically 20 to 30% too narrow, by our tests."], "structure": {"cell": {"a": 8.214, "c": 5.424}, "sites": [["Ba", "4e", 0.1648, 0.6648, 0.4899], ["Mg", "2a", 0, 0, 0], ["Si", "4e", 0.3629, 0.8629, 0.0448], ["O", "2c", 0, 0.5, 0.8616], ["O", "4e", 0.3593, 0.8593, 0.7487], ["O", "8f", 0.0778, 0.1944, 0.8226]], "relaxed_in": "r²SCAN", "starting_structure": "a calculated one from the Materials Project"}, "values": {"binding_energy_from_the_valence_band_top_eV": 99.02, "binding_energy_shift_eV": 0.23, "initial_state_part_eV": -2.07, "screening_part_eV": 2.3, "counted_from": "the valence band's top", "reference_counted_from": "the valence band's top"}, "ground_state": {"method": "r²SCAN", "program": "our DFT code", "energy_above_hull_meV_per_atom": 0, "magnetic_order": "none"}, "run_times": {"this_property": ["Our DFT code, r²SCAN DFPT permittivity and Born charges with their ground state (24 atoms, 24 k-points, further k-points of its own for the field's response): 16 s on 16 vCPUs (AMD EPYC).", "Our DFT code, r²SCAN DFPT permittivity and Born charges with their ground state (2 atoms, 9×9×9 k-mesh, 9×9×9 k-mesh for the density and further k-points of its own for the field's response): 3 s on 4 vCPUs (AMD EPYC).", "pydefect, image-charge correction, 2 runs: 2 s each on 4 vCPUs.", "Its runs, timed or not, include those on its reference."]}}